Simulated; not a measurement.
{"formula": "Ag3AsS4", "space_group": "P-43n", "property": "surface energy and band edges", "of": {"face": "(1 0 0)", "terminations": ["Ag, with 2 S at 0.49 Å beneath it as cut", "2 S, with Ag2As at 1.26 Å beneath it as cut"]}, "method": {"name": "r²SCAN on a slab", "program": "dft"}, "notes": ["The cut breaks 12.2 Ag–S (2.62 Å) bonds per nm², for the two new faces together.", "The slab's two sides differ, so its energy and stress are their means, and any pair of numbers is in the order of the terminations.", "The slab is bare and stoichiometric. A learned potential (PET-OMat) chose its cut.", "The remaining notes are on the crystal's structure and ground state.", "r²SCAN puts Cu's and Ag's filled d levels too high, so such a compound's gap is typically 0.6 to 1.1 eV too narrow, and can close."], "caution": "Some of these results are doubtful; see the notes after them.", "values": {"mean_surface_energy_J_per_m2": null, "ionisation_energy_eV": null, "electron_affinity_eV": null}, "structure": {"cell": {"a": 7.022}, "sites": [["Ag", "6c", 0.25, 0.5, 0], ["As", "2a", 0, 0, 0], ["S", "8e", 0.18, 0.18, 0.18]], "relaxed_in": "r²SCAN", "starting_structure": "a calculated one from the Open Quantum Materials Database", "slab": {"atoms": 48, "thickness_A": 21.1, "surface_cell": {"a": 7.02, "b": 7.02, "gamma": 90.0}}}, "ground_state": {"method": "r²SCAN", "program": "dft", "energy_above_hull_meV_per_atom": 34, "magnetic_order": "none"}, "notes_on_the_results": {"notes": ["As cut, the slab seems to have an electric field inside, from a polar cut or from charge that passes between its sides, and it wasn't relaxed. Another termination of this face needn't have one. Such a field tilts a slab's levels, and makes its energy depend on its thickness. So its figures are unreliable, and none is given as a value.", "The remaining notes are on the crystal's structure and ground state.", "The crystal lies 34 meV per atom above another structure of this formula, a measured one (COD 1509825) in space group Pmn2_1."], "on_the_method": {"known_error": "None applies, since it gives no value."}}, "run_times": {"this_property": ["The learned potential PET-OMat, first guess at the structure, which DFT may not use (16 atoms): 8 s on 4 vCPUs (Intel Xeon).", "The learned potential PET-OMat, screening and relaxations of candidate slabs, 3 runs (at most 128 atoms): from 3.6 min (1 face) to 9.9 min (8 faces) on 16 vCPUs, summing to 19 min.", "r²SCAN single point, 19 runs: from 19 s (64 atoms, 6 k-points, cell with vacuum) to 12 min (192 atoms, 16 k-points, cell with vacuum) on 16 vCPUs, summing to 56 min.", "r²SCAN single point, 4 runs: from 19 s (16 atoms, 80 k-points) to 1.8 min (32 atoms, 42 k-points) on 4 vCPUs, summing to 4.0 min.", "r²SCAN relaxation in a fixed cell, 10 runs (cell with vacuum): from 60 s (64 atoms, 8 k-points, 5 steps) to 32 min (192 atoms, 9 k-points, 14 steps) on 16 vCPUs, summing to 68 min.", "r²SCAN single point with band energies (96 atoms, 8 k-points, bands at 17 k-points, cell with vacuum): 2.3 min on 16 vCPUs (AMD EPYC).", "r²SCAN single point with band energies (16 atoms, 54 k-points, bands at 1 k-point): 11 s on 4 vCPUs (AMD EPYC).", "r²SCAN single point with band energies (192 atoms, 16 k-points, bands at 12 k-points, cell with vacuum): 15 min on 32 vCPUs (Intel Xeon).", "HSE06 single point with band energies (16 atoms, 54 k-points, bands at 1 k-point): 27 s on 16 vCPUs (AMD EPYC).", "HSE06 single point (64 atoms, 6 k-points, cell with vacuum): 10 min on 16 vCPUs (Intel Xeon).", "Together these used 50 vCPU-hours.", "These runs were for 7 cuts of its faces together."]}}